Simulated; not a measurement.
{"formula": "C2H7N3S", "space_group": "P2_1/c", "property": "Bader charges", "method": {"name": "r²SCAN+rVV10, with Bader's analysis of the density", "program": "our DFT code", "known_error": "In our tests on over 100 crystals, our DFT code's and VASP's mean charges of an element differed by 0.01 e in the median, and by about 0.3 e at most, in perchlorates, where our DFT code's match a calculation with all the electrons."}, "notes": ["Sites are numbered by element in the order of the structure's list, and are given only where an element's atoms differ by 0.05 e or more.", "A Bader charge is not an oxidation state: in a salt it's usually smaller, and in an alloy it also counts how the atoms share the space.", "Our own script averages the atoms' charges, and gives any maximum of the density on a bond between two like atoms of a non-metal or metalloid to those atoms.", "The remaining notes are on the crystal's structure and ground state.", "In a crystal of molecules, the gap in r²SCAN+rVV10 was typically 35 to 45% narrower than by G₀W₀ in our tests."], "structure": {"cell": {"a": 8.546, "b": 5.867, "c": 11.735, "beta": 127.86}, "sites": [["C", "4e", 0.1394, 0.0578, 0.4254], ["C", "4e", 0.3047, 0.6415, 0.8388], ["H", "4e", -0.0166, 0.0388, 0.3786], ["H", "4e", 0.0394, 0.6275, 0.3974], ["H", "4e", 0.1597, 0.2096, 0.3829], ["H", "4e", 0.2283, 0.0736, 0.5428], ["H", "4e", 0.2675, 0.6498, 0.5504], ["H", "4e", 0.3548, 0.5181, 0.3732], ["H", "4e", 0.4533, 0.6487, 0.2955], ["N", "4e", 0.1853, 0.6464, 0.4404], ["N", "4e", 0.2028, 0.6429, 0.8918], ["N", "4e", 0.3806, 0.6606, 0.3383], ["S", "4e", 0.3295, 0.0993, 0.2687]], "relaxed_in": "r²SCAN+rVV10", "starting_structure": "a measured one from the Crystallography Open Database"}, "values": {"mean_charges_e": {"C": 0.62, "H": 0.28, "N": -0.99, "S": -0.21}, "charges_of_unlike_sites_e": {"C1": 0.32, "C2": 0.93, "H1": 0.04, "H2": 0.41, "H3": 0.09, "H4": 0.03, "H5": 0.4, "H6": 0.48, "H7": 0.47, "N1": -0.73, "N2": -0.92, "N3": -1.31}, "mean_basin_volumes_Å3": {"C": 8.0, "H": 4.5, "N": 13.1, "S": 29.3}}, "ground_state": {"method": "r²SCAN+rVV10", "program": "our DFT code", "energy_above_hull_meV_per_atom": 158, "magnetic_order": "none"}, "notes_on_the_results": {"notes": ["The remaining notes are on the crystal's structure and ground state.", "Its volume ends 7% smaller than in the measured structure from which it began. The calculation leaves out thermal and zero-point expansion."]}, "run_times": {"this_property": ["Our DFT code, r²SCAN+rVV10 single point with Bader charges (52 atoms, 96 k-points): 22 s on 16 vCPUs (AMD EPYC)."]}}